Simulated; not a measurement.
{"material": "amorphous In₅₃Sn₂₇Zn₂₀ oxide", "family": "amorphous oxide semiconductors", "design": {"base": "In", "second": "Zn", "second_percent": 20, "third": "Sn", "third_percent": 27, "fourth": null, "fourth_percent": 0}, "nominal_atomic_percent": {"In": 20.91, "O": 60.55, "Sn": 10.65, "Zn": 7.89}, "method": "One cell of this glass, which learned potentials quenched from the melt and DFT then relaxed. One cell's values scatter about the glass's. Springs kept the hot anions from pairing. So fast a quench leaves more disorder than a real glass has, and the composition may really crystallise or unmix. VASP then calculated the cells in r²SCAN+rVV10 at one k-point, without spin. A cell counts as relaxed if no force is over 0.15 eV/Å. A learned potential proposes how the ions follow a strain or a field, and directions in which it slides are pinned. That can leave one cell's modulus a fifth too high. The moduli are Voigt's averages, an upper bound. Neighbours are counted within 1.32 times the cation's usual distance to its three nearest anions, and their means are over the cations. The mean bond length averages each kind of bond's median. The formation energy is from the elements' crystals and molecules, whose runs had their own cutoff and k-meshes, with no correction. The electrons' responses are plain r²SCAN's. The spectrum is of independent electrons on a finer mesh, with the empty bands raised by HSE06's shift. Tauc's line is fitted where α is 30,000 to 200,000 per cm, and no gap is given where it ends well below the cells' lowest transitions. The index is at 633 nm, from ε∞ in a finite field, with that spectrum's dispersion.", "check_against_measurements": {"summary": "Against measurements on dense films and bulk glasses of oxides and oxynitrides, this method's mean error, and its root-mean-square error in a change, were: density 1% low and 5% (45 cases); Young's modulus 18% low and 21% (29 cases); index 1% high and 3% (34 cases); dielectric constant κ 3% low and 37% (76 cases); Tauc gap 13% low and 23% (31 cases, and 1 with no value). Over amorphous materials of all sorts, they were 1% high and 2% for 50 bond lengths, and 1% high and 13% for 53 coordination numbers. No formation energy or thermal conductivity was compared.", "properties": {"density": {"bar": "met", "least_change_taken_as_resolved": "12%"}, "Young's modulus": {"bar": "missed, with an error in a change of 21% (23% among films), against a bar of 11% and 64% for predicting no change", "least_change_taken_as_resolved": "26%"}, "refractive index": {"bar": "missed, with an error in a change of 4.1% among films, against a bar of 3.5% and 19% for predicting no change", "least_change_taken_as_resolved": "7%"}, "dielectric constant κ": {"bar": "missed, with an error in a change of 37% (45% among films), against a bar of 15% and 90% for predicting no change", "least_change_taken_as_resolved": "57%"}, "mean bond length": {"bar": "missed, with an error in a change of 2.7% among films, against a bar of 2% and 22% for predicting no change", "least_change_taken_as_resolved": "4%"}, "mean coordination number": {"bar": "missed, with an error in a change of 13% (15% among films), against a bar of 10% and 69% for predicting no change", "least_change_taken_as_resolved": "17%"}}}, "atoms_in_the_cell": {"In": 22, "O": 63, "Sn": 11, "Zn": 8}, "density_g_per_cm3": 6.824, "youngs_modulus_gpa": 118.677, "mean_coordination": 5.683, "mean_bond_length_angstrom": 2.121, "formation_energy_ev_per_atom": -1.748, "bulk_modulus_gpa": 119.462, "shear_modulus_gpa": 44.468, "failures": [], "structure_from_the_learned_potential": {"cubic_cell_side_angstrom": 10.967, "positions_angstrom": {"In": [[4.599, 7.164, 10.522], [1.591, 2.225, 5.72], [7.624, 5.308, 3.925], [7.257, 4.188, 6.718], [7.573, 7.437, 1.457], [10.109, 4.817, 1.991], [6.919, 10.838, 2.138], [10.333, 10.85, 8.901], [4.409, 2.038, 7.473], [2.499, 4.005, 2.611], [2.35, 6.95, 4.902], [3.901, 1.528, 1.163], [8.85, 1.906, 4.22], [10.275, 8.004, 3.378], [4.237, 10.267, 9.427], [6.889, 2.024, 9.828], [9.971, 6.659, 6.555], [4.829, 6.403, 2.752], [7.509, 8.575, 8.674], [7.126, 0.369, 6.857], [1.51, 2.171, 9.899], [1.871, 7.025, 1.263]], "O": [[8.429, 2.268, 6.463], [0.893, 6.63, 10.43], [2.865, 5.709, 6.562], [5.937, 0.593, 8.633], [6.144, 3.966, 4.916], [8.9, 3.751, 3.307], [8.948, 7.035, 8.692], [2.236, 0.206, 5.185], [6.307, 7.007, 4.222], [2.87, 0.539, 10.437], [5.473, 9.697, 3.613], [2.469, 3.039, 0.68], [6.417, 9.069, 6.597], [7.791, 0.823, 0.491], [3.366, 0.272, 7.703], [0.103, 9.743, 4.087], [8.729, 10.152, 7.722], [0.618, 6.496, 7.782], [0.343, 7.015, 4.906], [3.661, 2.934, 5.633], [9.175, 6.076, 0.368], [3.104, 8.691, 0.252], [7.98, 9.101, 2.793], [4.602, 3.375, 2.502], [0.317, 9.205, 9.763], [9.961, 0.965, 2.503], [0.322, 9.585, 7.066], [1.046, 5.489, 2.449], [6.612, 5.505, 2.002], [5.624, 5.988, 6.906], [3.498, 5.407, 3.989], [5.493, 7.966, 1.362], [8.749, 4.347, 8.219], [7.806, 3.586, 10.954], [9.013, 8.302, 5.397], [1.455, 2.434, 3.589], [5.442, 1.001, 5.766], [8.32, 8.625, 10.762], [0.522, 1.353, 7.911], [10.624, 1.084, 5.166], [8.572, 5.431, 5.759], [0.123, 0.705, 10.766], [3.475, 8.673, 5.675], [2.133, 10.605, 2.037], [5.138, 2.783, 10.858], [3.677, 5.776, 1.016], [4.088, 0.914, 3.215], [9.007, 6.515, 2.833], [9.057, 1.693, 9.266], [0.396, 3.836, 9.163], [3.43, 5.703, 9.312], [0.48, 3.774, 6.53], [3.068, 7.878, 2.934], [6.938, 1.654, 3.247], [6.327, 5.928, 9.93], [8.105, 10.766, 5.024], [0.072, 8.281, 1.441], [2.999, 8.716, 8.301], [5.483, 8.556, 9.157], [2.942, 3.19, 8.536], [10.614, 3.325, 0.73], [5.126, 10.712, 0.903], [5.963, 3.337, 8.14]], "Sn": [[4.008, 9.426, 2.015], [9.922, 10.143, 5.722], [10.069, 2.856, 7.831], [0.84, 0.506, 3.351], [2.267, 9.877, 6.794], [10.164, 7.735, 10.598], [5.203, 2.318, 4.143], [8.191, 5.251, 9.847], [9.538, 1.746, 0.625], [1.734, 4.827, 7.955], [7.082, 8.792, 4.669]], "Zn": [[1.587, 7.688, 8.968], [4.833, 7.83, 7.029], [6.174, 3.843, 1.19], [3.651, 4.209, 10.612], [4.407, 4.887, 5.694], [5.11, 5.109, 8.522], [4.188, 10.63, 4.795], [1.446, 10.151, 0.236]]}}, "structure_relaxed_by_dft": {"cubic_cell_side_angstrom": 10.928, "positions_angstrom": {"In": [[4.597, 7.144, 10.493], [1.573, 2.227, 5.715], [7.6, 5.275, 3.888], [7.221, 4.183, 6.689], [7.56, 7.412, 1.428], [10.088, 4.796, 1.961], [6.906, 10.774, 2.128], [10.308, 10.81, 8.859], [4.369, 2.03, 7.463], [2.489, 4.0, 2.614], [2.336, 6.931, 4.878], [3.892, 1.524, 1.15], [8.793, 1.889, 4.202], [10.229, 7.987, 3.347], [4.216, 10.232, 9.434], [6.865, 2.004, 9.789], [9.939, 6.625, 6.528], [4.817, 6.381, 2.741], [7.482, 8.539, 8.624], [7.077, 0.355, 6.831], [1.467, 2.198, 9.919], [1.865, 7.006, 1.26]], "O": [[8.376, 2.262, 6.433], [0.903, 6.583, 10.389], [2.874, 5.724, 6.55], [5.896, 0.575, 8.609], [6.124, 3.94, 4.89], [8.863, 3.712, 3.25], [8.926, 7.009, 8.649], [2.213, 0.22, 5.171], [6.275, 6.964, 4.215], [2.835, 0.549, 10.417], [5.475, 9.656, 3.591], [2.468, 3.044, 0.695], [6.377, 9.037, 6.587], [7.755, 0.801, 0.481], [3.319, 0.279, 7.715], [0.095, 9.711, 4.082], [8.695, 10.123, 7.691], [0.62, 6.498, 7.759], [0.334, 6.999, 4.884], [3.637, 2.932, 5.623], [9.166, 6.049, 0.352], [3.1, 8.667, 0.232], [7.984, 9.048, 2.783], [4.59, 3.362, 2.502], [0.348, 9.164, 9.701], [9.921, 0.949, 2.497], [0.314, 9.546, 7.045], [1.041, 5.488, 2.458], [6.593, 5.489, 1.974], [5.637, 5.98, 6.887], [3.483, 5.386, 3.981], [5.485, 7.952, 1.359], [8.715, 4.342, 8.176], [7.819, 3.552, 0.01], [8.969, 8.266, 5.394], [1.451, 2.43, 3.583], [5.394, 0.982, 5.751], [8.302, 8.609, 10.703], [0.53, 1.361, 7.87], [10.564, 1.092, 5.169], [8.552, 5.397, 5.716], [0.098, 0.689, 10.731], [3.46, 8.671, 5.624], [2.117, 10.545, 2.04], [5.133, 2.777, 10.817], [3.665, 5.754, 1.018], [4.064, 0.88, 3.189], [8.983, 6.481, 2.812], [9.018, 1.689, 9.216], [0.366, 3.841, 9.126], [3.427, 5.718, 9.278], [0.467, 3.8, 6.492], [3.059, 7.856, 2.924], [6.893, 1.643, 3.216], [6.312, 5.904, 9.895], [8.055, 10.729, 4.991], [0.07, 8.273, 1.407], [3.038, 8.663, 8.241], [5.477, 8.534, 9.145], [2.927, 3.201, 8.544], [10.637, 3.278, 0.735], [5.116, 10.668, 0.868], [5.939, 3.316, 8.116]], "Sn": [[3.99, 9.412, 2.013], [9.871, 10.108, 5.708], [10.026, 2.849, 7.782], [0.84, 0.504, 3.351], [2.251, 9.848, 6.771], [10.141, 7.704, 10.518], [5.166, 2.294, 4.134], [8.165, 5.218, 9.814], [9.489, 1.743, 0.632], [1.726, 4.83, 7.934], [7.051, 8.742, 4.662]], "Zn": [[1.637, 7.65, 8.948], [4.769, 7.803, 7.054], [6.178, 3.793, 1.219], [3.648, 4.199, 10.565], [4.407, 4.882, 5.674], [5.088, 5.085, 8.485], [4.17, 10.556, 4.789], [1.408, 10.103, 0.253]]}}, "run_times": ["melt and quench on the learned potential PET-MAD-S 1.6 (with VASP's single points, to correct its pressure), 6 runs (96 to 104 atoms): 2,592 to 7,204 s each on 16 vCPUs (AMD EPYC, Intel Xeon).", "r²SCAN+rVV10 relaxation in VASP, 6 runs (96 to 104 atoms): 1,269 to 22,778 s each on 16 vCPUs (AMD EPYC).", "r²SCAN response to a field in VASP, 4 runs (96 to 104 atoms): 1,244 to 2,513 s each on 16 vCPUs (AMD EPYC, Intel Xeon).", "r²SCAN+rVV10 force constants in VASP, 4 runs (96 to 104 atoms): 1,659 to 2,636 s each on 16 vCPUs (AMD EPYC, Intel Xeon).", "r²SCAN+rVV10 elastic constants in VASP, 6 runs (96 to 104 atoms): 2,259 to 4,812 s each on 16 vCPUs (AMD EPYC, Intel Xeon).", "HSE06 levels in VASP, 4 runs (96 to 104 atoms): 327 to 448 s each on 16 vCPUs (AMD EPYC).", "r²SCAN optical spectrum in VASP, 4 runs (96 to 104 atoms): 1,641 to 2,701 s each on 16 vCPUs (AMD EPYC)."]}